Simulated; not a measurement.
{"formula": "Na3SbO3", "space_group": "I-43m", "property": "surface energy and band edges", "of": {"face": "(1 1 0)", "terminations": ["Na, with O at 0.12 Å and Sb at 0.32 Å beneath it as cut", "2 Na, with 2 O at 0.37 Å beneath it as cut"]}, "method": {"name": "r²SCAN on a slab, with HSE06 for the band edges that are marked so", "program": "dft", "known_error": "In our tests on ten faces, ionisation energies were on average 0.4 eV off in HSE06 and 0.8 in r²SCAN, and up to 1.1 and 1.7 too low (MgO), and seven faces' affinities 0.3 and 0.4 eV off on average, and up to 0.9 and 1.2; the surface energy is untested."}, "notes": ["The band edges are the crystal's own, and leave out the face's states in the gap, which either side may hold.", "The cut isn't flat, but goes round some atoms.", "The cut breaks 18.9 Na–O (2.38 to 2.43 Å) bonds per nm², for the two new faces together.", "The slab's two sides differ, so its energy and stress are their means, and any pair of numbers is in the order of the terminations.", "The slab is bare and stoichiometric. A learned potential (PET-OMat) chose its cut and starting positions, from which r²SCAN relaxed it, with its middle held. A reconstruction may have been missed.", "The values leave out spin–orbit coupling.", "The remaining notes are on the crystal's structure and ground state.", "The gap in r²SCAN is typically 20 to 30% too narrow, by our tests."], "caution": "Some of these results are doubtful; see the notes after them.", "values": {"mean_surface_energy_J_per_m2": 0.48, "ionisation_energy_eV": [4.43, 4.04], "electron_affinity_eV": [1.02, 0.62], "ionisation_energy_hse06_eV": [4.85, 4.47], "electron_affinity_hse06_eV": [0.77, 0.38], "filled_surface_states_above_valence_top_eV": 0.15, "empty_surface_states_below_conduction_bottom_eV": 0.47, "mean_tensile_surface_stress_averaged_over_directions_N_per_m": 0.0, "outer_atoms_move_out_from_slab_middle_A": [{"Na": -0.14}, {"Na": -0.09}]}, "structure": {"cell": {"a": 9.465}, "sites": [["Na", "24g", 0.1216, 0.1216, 0.3972], ["Sb", "8c", 0.3547, 0.3547, 0.3547], ["O", "24g", 0.1304, 0.1304, 0.6486]], "relaxed_in": "r²SCAN", "starting_structure": "a calculated one from the Materials Project", "slab": {"atoms": 84, "thickness_A": 20.1, "surface_cell": {"a": 8.2, "b": 8.2, "gamma": 109.5}}}, "ground_state": {"method": "r²SCAN", "program": "dft", "energy_above_hull_meV_per_atom": 0, "magnetic_order": "none"}, "notes_on_the_results": {"notes": ["The lowest of the face's empty states lies only 1.10 eV under the lower of the two vacuum levels. If it's on that side, it may reach well outside the face."]}, "run_times": {"this_property": ["The learned potential PET-OMat, first guess at the structure, which DFT may not use (28 atoms): 7 s on 4 vCPUs (AMD EPYC).", "The learned potential PET-OMat, screening and relaxations of candidate slabs, 4 runs: from 2.4 min (at most 128 atoms, 1 face) to 6.0 min (at most 128 atoms, 5 faces) on 16 vCPUs, summing to 15 min.", "r²SCAN relaxation in a fixed cell, 6 runs (4 k-points, cell with vacuum): from 29 s (84 atoms, 4 steps) to 3.3 min (168 atoms, 5 steps) on 16 vCPUs (Intel Xeon), summing to 7.8 min.", "r²SCAN single point, 11 runs (cell with vacuum): from 11 s (56 atoms, 4 k-points) to 4.5 min (168 atoms, 6 k-points) on 16 vCPUs (Intel Xeon), summing to 14 min.", "r²SCAN single point, 3 runs (28 atoms): from 21 s to 67 s (both of those: 54 k-points) on 4 vCPUs (Intel Xeon), summing to 2.0 min.", "r²SCAN single point with band energies, 3 runs (cell with vacuum): from 87 s (140 atoms, 9 k-points, bands at 8 k-points) to 11 min (168 atoms, 6 k-points, bands at 14 k-points) on 16 vCPUs (Intel Xeon), summing to 15 min.", "r²SCAN single point with band energies (28 atoms, 3×3×3 k-mesh, bands at 1 k-point): 13 s on 4 vCPUs (Intel Xeon).", "HSE06 single point with band energies (28 atoms, 3×3×3 k-mesh, bands at 2 k-points): 74 s on 16 vCPUs (Intel Xeon).", "HSE06 single point, 3 runs (cell with vacuum): from 68 s (56 atoms, 4 k-points) to 3.9 min (112 atoms, 2 k-points) on 16 vCPUs (Intel Xeon), summing to 8.5 min.", "Together these used 17 vCPU-hours.", "These runs were for 3 cuts of its faces together."]}}